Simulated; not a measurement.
{"formula": "Al2W3O12", "space_group": "Pbcn", "property": "the optical frequencies, with the atoms that move in each", "method": {"name": "lattice dynamics at Γ, starting from the crystal as relaxed in LAK", "program": "VASP 6.6.1", "run_in": "LAK", "as_run": ["VASP calculated the vibrations at Γ from displacements in LAK, for the relaxed crystal."], "in_general": "The harmonic frequencies at the zone centre of the primitive cell are calculated in the ground state's own method and magnetic order, for a metal or an insulator. They leave out the longitudinal shift, anharmonicity and the rest of the zone, so they can't show that a crystal is stable. Against 15 or more crystals' measurements, r²SCAN's and HSE06's highest frequency was typically 2 or 3% off, more if soft. Our DFT code gives the force constants, or VASP the forces on displaced atoms, from which our own scripts take them. The scripts impose the crystal's symmetry and the acoustic sum rule, and find the modes."}, "notes": ["VASP calculated the vibrations at Γ from displacements in LAK, for the relaxed crystal."], "caution": "Some of these results are doubtful; see the notes after them.", "structure": {"cell": {"a": 12.606, "b": 9.09, "c": 9.171}, "sites": [["Al", "8d", 0.12, 0.2502, 0.0352], ["W", "4c", 0, 0.5249, 0.25], ["W", "8d", 0.145, 0.1026, 0.3811], ["O", "8d", 0.0201, 0.1803, 0.426], ["O", "8d", 0.0645, 0.3644, 0.8821], ["O", "8d", 0.0962, 0.4102, 0.1651], ["O", "8d", 0.1405, 0.0909, 0.9077], ["O", "8d", 0.1712, 0.1371, 0.1935], ["O", "8d", 0.2439, 0.1819, 0.4942]], "relaxed_in": "LAK", "starting_structure": "a calculated one from the Materials Project"}, "values": {"lowest_optical_vibration_at_Γ_in_cm⁻¹": 17, "highest_vibration_at_Γ_without_the_longitudinal_shift_in_cm⁻¹": 1065}, "notes_on_the_results": {"notes": ["Optical vibrations at Γ in cm⁻¹, each with the element that has the largest share of its kinetic energy: 17 (87% O), 52 (54% O), 57 (60% W), 58 (62% W), 64 (63% W), 69 (63% W), 69 (62% W), 72 (56% W), 74 (60% W), 75 (57% W), 76 (63% W), 80 (71% W), 91 (73% O), 91 (63% O), 91 (92% O), 93 (61% W), 95 (62% O), 97 (61% W), 98 (64% W), 102 (55% O), 106 (64% W), 107 (65% W), 109 (73% O), 110 (71% W), 114 (54% W), 119 (75% W), 120 (56% W), 122 (74% W), 125 (50% O), 126 (72% W), 130 (64% W), 132 (79% W), 132 (50% W), 133 (65% W), 135 (58% W), 135 (75% W), 136 (75% W), 153 (72% O), 157 (92% O), 158 (56% W), 159 (65% O), 162 (49% O), 165 (71% O), 166 (66% W), 169 (58% W), 173 (84% O), 184 (74% O), 195 (83% O), 199 (75% O), 200 (86% O), 205 (82% O), 208 (75% O), 210 (86% O), 211 (79% O), 217 (74% O), 222 (90% O), 224 (82% O), 226 (93% O), 234 (83% O), 237 (81% O), 242 (88% O), 244 (83% O), 246 (88% O), 248 (90% O), 249 (92% O), 271 (83% O), 272 (97% O), 273 (83% O), 274 (95% O), 278 (74% O), 279 (81% O), 282 (79% O), 283 (89% O), 284 (80% O), 288 (91% O), 290 (73% O), 294 (86% O), 295 (79% O), 296 (93% O), 296 (77% O), 301 (75% O), 302 (81% O), 302 (78% O), 303 (92% O), 304 (88% O), 304 (89% O), 307 (89% O), 313 (91% O), 314 (84% O), 315 (84% O), 322 (88% O), 322 (80% O), 323 (83% O), 329 (93% O), 334 (90% O), 336 (76% O), 339 (86% O), 340 (87% O), 343 (86% O), 346 (85% O), 347 (92% O), 352 (76% O), 353 (92% O), 353 (88% O), 353 (82% O), 355 (81% O), 357 (83% O), 361 (70% O), 366 (96% O), 368 (78% O), 369 (89% O), 371 (66% O), 372 (89% O), 376 (96% O), 378 (78% O), 380 (89% O), 384 (95% O), 390 (78% O), 391 (89% O), 393 (82% O), 394 (94% O), 396 (82% O), 396 (89% O), 397 (89% O), 398 (76% O), 398 (90% O), 401 (95% O), 407 (85% O), 410 (76% O), 433 (75% Al), 435 (66% Al), 437 (69% Al), 438 (68% Al), 442 (64% Al), 443 (58% Al), 443 (74% Al), 445 (66% Al), 445 (55% Al), 445 (65% Al), 448 (56% Al), 450 (64% Al), 455 (51% Al), 459 (52% Al), 462 (58% Al), 472 (71% Al), 472 (53% Al), 475 (72% Al), 480 (66% Al), 481 (69% Al), 483 (52% Al), 502 (68% Al), 514 (69% Al), 516 (70% Al), 841 (90% O), 842 (90% O), 843 (90% O), 845 (90% O), 846 (90% O), 850 (89% O), 853 (90% O), 854 (89% O), 855 (90% O), 857 (90% O), 868 (90% O), 888 (90% O), 892 (91% O), 893 (90% O), 897 (91% O), 899 (90% O), 901 (91% O), 903 (91% O), 904 (91% O), 905 (91% O), 905 (91% O), 908 (91% O), 908 (91% O), 911 (91% O), 912 (91% O), 921 (91% O), 923 (92% O), 923 (91% O), 925 (91% O), 999 (94% O), 1001 (92% O), 1006 (96% O), 1019 (96% O), 1026 (96% O), 1038 (98% O), 1039 (96% O), 1040 (95% O), 1042 (98% O), 1045 (98% O), 1046 (96% O), 1047 (92% O), 1049 (97% O), 1051 (98% O), 1056 (96% O), 1058 (97% O), 1061 (98% O), 1063 (95% O), 1065 (100% O). In a polar crystal these are the transverse frequencies.", "The lowest frequency is too near zero to tell whether the crystal would distort, since for such a vibration a real one under 20 cm⁻¹ can't be told from an imaginary one.", "Each element's frequency in cm⁻¹, if one of its atoms moved in every primitive cell, all in step, with the other atoms held, as a root mean square over sites and directions: Al 422, W 320 and O 586. The root mean square of all the frequencies at Γ, with the three acoustic ones as zero, is 530 cm⁻¹."], "on_the_method": {"caveats": ["The lowest frequency is too near zero to tell whether the crystal would distort, since for such a vibration a real one under 20 cm⁻¹ can't be told from an imaginary one."]}}, "run_times": {"this_calculation": ["VASP, LAK forces in one displaced cell for Γ phonons, 52 runs (68 atoms, 8 k-points): 14 to 66 min each on 16 vCPUs, summing to 19 h."]}}